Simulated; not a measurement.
{"formula": "C11H15CuN3O5", "space_group": "P-1", "property": "effective masses", "method": {"name": "r²SCAN+rVV10 without spin–orbit coupling or phonons, as the bare bands' conductivity masses, averaged over each edge's carriers at 300 K", "program": "The DFT code and BoltzTraP2 26.3.1"}, "notes": ["A carrier's mass is the harmonic mean over directions.", "The distance to the next band is the least at one k-point, among the states within 0.1 eV of the edge.", "A density-of-states mass is that of one band with both spins which would hold as many carriers.", "The moments are held in their order, which a real crystal may have lost at 300 K. Another order, even of nearly the same energy, can halve or double a heavy mass.", "Values are capped at 50 mₑ. A heavier mass is only rough, and the interpolation's noise can make it far too light.", "Coordinates of k are in the reciprocal axes of the conventional cell.", "The remaining notes are on the crystal's structure and ground state.", "r²SCAN binds monovalent Cu in oxides too weakly against divalent Cu and the metal, by about 0.1 eV for each Cu atom in our test against measurement. So it makes Cu₂O unstable against CuO and Cu, though the real one is stable.", "Without a U, the gap in r²SCAN+rVV10 of a compound with moments on an open d shell can be several times too narrow.", "r²SCAN+rVV10 can choose the wrong magnetic order, or give one to a crystal that really has none."], "caution": "Some of these results are doubtful; see the notes after them.", "structure": {"cell": {"a": 7.34, "b": 8.38, "c": 10.66, "alpha": 91.72, "beta": 99.55, "gamma": 105.69}, "sites": [["N", "2i", 0.1473, 0.0433, 0.3749], ["N", "2i", 0.1818, 0.3025, 0.2979], ["N", "2i", 0.3135, 0.5724, 0.8421], ["H", "2i", 0.0444, 0.1687, 0.05], ["H", "2i", 0.07, 0.8797, 0.0909], ["H", "2i", 0.094, 0.9185, 0.3536], ["H", "2i", 0.1374, 0.095, 0.4597], ["H", "2i", 0.1827, 0.3479, 0.3875], ["H", "2i", 0.1807, 0.3745, 0.2227], ["H", "2i", 0.1696, 0.6996, 0.6156], ["H", "2i", 0.239, 0.9437, 0.7497], ["H", "2i", 0.2785, 0.6593, 0.3087], ["H", "2i", 0.2951, 0.0499, 0.9752], ["H", "2i", 0.315, 0.6259, 0.5245], ["H", "2i", 0.4249, 0.7794, 0.6516], ["H", "2i", 0.4523, 0.4988, 0.7044], ["H", "2i", 0.4584, 0.0906, 0.6075], ["H", "2i", 0.4448, 0.2292, 0.142], ["Cu", "2i", 0.1327, 0.4116, 0.9145], ["C", "2i", 0.1574, 0.3711, 0.6622], ["C", "2i", 0.1533, 0.1382, 0.2753], ["C", "2i", 0.3177, 0.5302, 0.7083], ["C", "2i", 0.3054, 0.6683, 0.6203], ["C", "2i", 0.3443, 0.6539, 0.1205], ["C", "2i", 0.3547, 0.0541, 0.7856], ["C", "2i", 0.376, 0.7208, 0.2479], ["C", "2i", 0.3848, 0.1145, 0.911], ["C", "2i", 0.4463, 0.6946, 0.9064], ["C", "2i", 0.4663, 0.7416, 0.0391], ["C", "2i", 0.4775, 0.1373, 0.7064], ["O", "2i", 0.0243, 0.787, 0.0237], ["O", "2i", 0.0526, 0.3051, 0.7422], ["O", "2i", 0.1346, 0.3104, 0.5514], ["O", "2i", 0.1386, 0.0759, 0.1634], ["O", "2i", 0.2062, 0.5154, 0.0844]], "relaxed_in": "r²SCAN+rVV10", "starting_structure": "a measured one from the Crystallography Open Database"}, "values": {"electron_mass_mₑ": "over 50", "electron_masses_by_direction_mₑ": {"at 5° from [110]": "over 50", "at 5° from the normal to the ab plane": "over 50", "at 10° from [1−10]": "over 50"}, "electron_density_of_states_mass_mₑ": 16, "effective_density_of_conduction_states_at_300_K_per_cm3": 1.5e+21, "conduction_bottom_at": "zone-boundary point k = (0, 0.5, 0)", "distance_to_the_next_conduction_band_of_its_spin_eV": 0.0, "distance_to_the_conduction_bottom_of_the_other_spin_eV": 0.76, "hole_mass_mₑ": 28, "hole_masses_by_direction_mₑ": {"at 3° from [110]": 12, "at 11° from [1−10]": "over 50", "normal to the ab plane": "over 50"}, "hole_density_of_states_mass_mₑ": 12, "effective_density_of_valence_states_at_300_K_per_cm3": 1.1e+21, "valence_top_at": "zone-boundary point k = (0, 0.5, 0)", "distance_to_the_next_valence_band_of_its_spin_eV": 0.0, "distance_to_the_valence_top_of_the_other_spin_eV": 0.0}, "ground_state": {"method": "r²SCAN+rVV10", "program": "dft", "energy_above_hull_meV_per_atom": 148, "magnetic_order": "ferromagnetic", "kind_of_order_is_decided_in_this_method": false}, "notes_on_the_results": {"notes": ["Electrons, whose edge lies at the zone-boundary point k = (0, 0.5, 0): 52 mₑ at 5° from [110], 290 at 5° from the normal to the ab plane and 1000 at 10° from [1−10], with a harmonic mean of 130. Their density-of-states mass, that of one band with both spins which would hold as many carriers as all their valleys do, is 15.6 mₑ. At the edge's own wavevector, the next band of its spin lies 0.02 eV higher. Among the states within 0.1 eV of the edge, that vertical distance falls to zero. The other spin's edge lies about 0.76 eV higher.", "Holes, whose edge lies at the zone-boundary point k = (0, 0.5, 0): 12.3 mₑ at 3° from [110], 71 at 11° from [1−10] and 89 normal to the ab plane, with a harmonic mean of 28.2. Their density-of-states mass, that of one band with both spins which would hold as many carriers as all their valleys do, is 12.4 mₑ. At the edge's own wavevector, the next band of its spin lies 0.27 eV lower. Among the states within 0.1 eV of the edge, that vertical distance falls to zero. The other spin's edge lies at about the same level.", "HSE06 puts the valence top at zone-boundary point k = (0.5, 0, −0.5), so the holes' masses may differ from these.", "The gap of these bands, 1.83 eV, is well under HSE06's, 3.41, but HSE06 can overstate the gaps of such compounds, so either may be the nearer.", "The remaining notes are on the crystal's structure and ground state.", "Its volume ends 6% smaller than in the measured structure from which it began. The calculation leaves out thermal and zero-point expansion.", "The magnetic order is undecided, since the lowest states are too close to rank with confidence."], "on_the_method": {"known_error": "We have no test on magnets or on crystals of molecules or on bands as narrow as its electrons' and holes', whose masses depend strongly on the functional, and whose real carriers often hop as small polarons."}}, "run_times": {"this_property": ["r²SCAN+rVV10 single point with band energies, 5 runs (70 atoms, 75 k-points, spin-polarised): from 1.7 min (bands at 2 k-points) to 5.2 min (bands at 320 k-points) on 16 vCPUs (Intel Xeon), summing to 18 min.", "BoltzTraP2, band interpolation and Boltzmann transport (70 atoms, 8 bands, 167 irreducible k-points): 4 s on 4 vCPUs (AMD EPYC).", "Together these used 4.9 vCPU-hours."]}}